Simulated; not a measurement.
{"formula": "Ca2Ge", "space_group": "Pnma", "property": "dielectric response", "method": {"name": "r²SCAN perturbation theory, at 0 K", "program": "dft", "known_error": "In our tests against measurements, in r²SCAN, electronic permittivities of main-group and closed-shell compounds were typically 4% too high (65 crystals), and static ones from 20 to 40 were 16% off (20, mostly measured at room temperature)."}, "notes": ["In our tests on crystals that have gaps under 1.5 eV and no Pb or Bi, the electronic permittivity was up to 40% off.", "The indices and the reflectance, at normal incidence, hold well below the gap and above the vibrations, and the polarisability is by Clausius and Mossotti's relation. A single permittivity is a mean over directions, and the single index and the reflectance follow from the mean electronic permittivity. The principal indices are listed lowest first, and the birefringence is their spread.", "Tensors have x along a and y in the plane of a and b, and a Born tensor is that of the atom at its site's listed position, with a row for each direction of the field. An element's sites are numbered in the structure's order.", "The listed frequencies are harmonic, at Γ and transverse, with each degenerate set given once. Stability away from Γ wasn't calculated."], "caution": "Some of these results are doubtful; see the notes after them.", "structure": {"cell": {"a": 7.654, "b": 4.832, "c": 9.015}, "sites": [["Ca", "4c", 0.0188, 0.25, 0.1768], ["Ca", "4c", 0.1531, 0.25, 0.5757], ["Ge", "4c", 0.2536, 0.25, 0.8966]], "relaxed_in": "r²SCAN", "starting_structure": "a calculated one from the Materials Project"}, "values": {"static_permittivity": 24.5, "electronic_permittivity": 12.8, "ionic_permittivity": 11.7, "refractive_index": 3.58, "principal_refractive_indices": [3.495, 3.553, 3.684], "birefringence": 0.189, "reflectance_below_the_gap": 0.317, "electronic_polarisability_Å3_per_formula_unit": 15.9, "static_permittivity_tensor": [[26.9, 0, 0], [0, 23.8, 0], [0, 0, 23.0]], "electronic_permittivity_tensor": [[13.6, 0, 0], [0, 12.2, 0], [0, 0, 12.6]], "born_charges_e": [{"site": "Ca1", "mean": 2.12, "tensor": [[1.93, 0, -0.02], [0, 2.3, 0], [0.05, 0, 2.13]]}, {"site": "Ca2", "mean": 1.64, "tensor": [[1.83, 0, -0.13], [0, 1.46, 0], [-0.08, 0, 1.63]]}, {"site": "Ge", "mean": -3.76, "tensor": [[-3.76, 0, 0.13], [0, -3.76, 0], [-0.17, 0, -3.76]]}], "infrared_active_frequencies_cm-1": [80, 94, 133, 133, 138, 157, 158, 173, 205, 211, 212, 214], "permittivity_that_each_adds": [0.74, 1.46, 3.55, 0.66, 2.57, 0.17, 1.75, 0.24, 0.29, 0.0, 0.23, 0.08], "other_optical_frequencies_cm-1": [74, 89, 95, 101, 112, 121, 123, 127, 133, 133, 135, 137, 142, 170, 179, 199, 201, 206, 211, 225, 231], "highest_polar_longitudinal_frequency_cm-1": 227}, "ground_state": {"method": "r²SCAN", "program": "dft", "energy_above_hull_meV_per_atom": 0, "magnetic_order": "none"}, "notes_on_the_results": {"notes": ["The k-mesh may be coarse for the vibrations. It wasn't refined further, since a small error in their forces would change the static permittivity by under 4%.", "The least direct gap is only 0.60 eV in r²SCAN, whose gaps are usually too narrow, so the electronic permittivity and the figures that follow from it may be too large. In our tests r²SCAN's ε∞ was 7% above measurement in GaAs, but 29% in Cu₂O, whose band edge has d states.", "Of the 11.7 that the ions add to the mean permittivity, 3.55 comes from the vibration at 133 cm⁻¹ (kinetic energy 63% Ca and 37% Ge), 2.57 from that at 138 cm⁻¹ (62% Ca and 38% Ge) and 1.75 from that at 158 cm⁻¹ (66% Ca and 34% Ge). The lowest vibration that adds 0.1 or more is at 80 cm⁻¹ (52% Ca and 48% Ge), and adds 0.74. The polar vibrations' mean frequency, weighted by what each adds and taken over inverse squares, is 125 cm⁻¹.", "The lowest optical vibration's kinetic energy is 69% Ge and 31% Ca, and the highest one's 94% Ca.", "The structure's symmetry forbids piezoelectricity.", "The remaining notes are on the crystal's structure and ground state.", "At its size, the gap in r²SCAN is typically 20 to 40% too narrow, by our tests, and can be under half the real one."]}, "run_times": {"this_property": ["r²SCAN DFPT Γ-point phonons, permittivity and Born charges with their ground state (12 atoms, 120 k-points, further k-points of its own for the field's response): 1.8 min on 16 vCPUs (AMD EPYC)."]}}